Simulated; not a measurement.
{"defect": "a vacancy of Si", "place": "3.1 Å into the Si₀.₇₅Ge₀.₂₅ from interface 4, the lower (001) face of Si₀.₇₅Ge₀.₂₅ under SiO₂", "stack": "HfO₂/SiO₂ on Si₀.₇₅Ge₀.₂₅(001)", "series": ["the Si vacancy in a stack of HfO₂/SiO₂ on Si₀.₇₅Ge₀.₂₅(001), by its depth at interface 4, the lower (001) face of Si₀.₇₅Ge₀.₂₅ under SiO₂"], "model": "The clean cell has 289 atoms and is 10.9 × 10.9 Å in the plane. It repeats 16 Å of Si₀.₇₅Ge₀.₂₅, 6 Å of amorphous SiO₂, 10 Å of amorphous HfO₂ and 6 Å of amorphous SiO₂, with no vacuum. The cell is a periodic stack of 16 Å of Si₀.₇₅Ge₀.₂₅(001), at Si's r²SCAN lattice in the plane, and 10 Å of amorphous HfO₂, of about 9.5 g/cm³, with 6 Å of amorphous SiO₂ between them on each side. The alloy is ordered, and its outermost plane on each face is all Si. The channel's two faces have 24 Si–O and 4 Si–H bonds, and 2 Si–Si between their own atoms. The film has just enough oxygen to close every shell. The learned potentials NEP89 and PET-MAD melted the film and cooled it over about 160 ps, with restraints that kept the faces' chosen bonds, the layers and a small dipole, and kept it from crystallising. It was chosen from several such quenches for a clean gap and a weak field in the channel, in r²SCAN, as HfO₂/SiO₂ on Si(001), whose elements were then changed. r²SCAN made and undid 12 defects in it, to let it settle, and relaxed its atoms and its period. A real interface has many local structures, and this is only one model.", "method": "Plane-wave PAW DFT in our DFT code, with waves that fade out about a cutoff of 510 eV and end at 561, the one k-point (¼, ¼, ¼) and 0.01 eV of Gaussian smearing. The meta-GGA r²SCAN and the screened hybrid HSE06 each relaxed all the atoms, at a fixed lattice. The learned potential PET-MAD, which knows no charge, relaxed 70 starts near this site and proposed 27 forms. Rough neutral single points, and then the relaxed states' orbitals, suggested which charges could be stable with the Fermi level between about -0.2 and 1.2 eV on HSE06's scale below. No charge past ±4 was tried, nor past ±2 in a cell that differs from the clean one only by an O atom or an added H. r²SCAN relaxed the likeliest forms, and some that were built by rule, with the charge +4, +3, +2, +1, 0, −1, −2, −3 or −4. In each charge that it held, it also relaxed any new form among the lowest two that another learned potential found from those forms and 32 or more distortions. That search had two rounds, whose starts and forms are counted together, repeats included. The second had more and other distortions, and handed up to twice as many forms to r²SCAN. HSE06 relaxed the lowest of them and further starts, with the charge +2, +1, 0, −1, −2 or −3. Each charge's lowest state was then solved again, in every functional, with a free spin and a search for lower electronic states. A charge counts only if it stays at the defect. Its periodic images are removed by this study's own solution of Komsa and Pasquarello's model, with a Gaussian charge and a fitted dipole between layers of calculated permittivity, lined up at the far atoms. As a check, HSE06 relaxed each state again in a cell of twice the area, without that search. A layer's band edges are calculated apart, in the same functional on a k-mesh, and lined up by the potential at its inner atoms. They are the bulk material's, and lack a thin layer's confinement, though a monolayer's are those of the lone sheet. A crystal's have r²SCAN's shift from spin–orbit coupling, which nothing else has, and a glass's lie in the tails of its bands. No energy has vibrations or temperature.", "known_errors": "Against 10 measured levels of dangling bonds at Si and SiC under SiO₂, HSE06 was 0.58 eV off on average (28% of the gap). That failed our check, as it did no better between like cases than predicting no change. On Si its +1/0 levels were on average 0.31 eV too low (28%), and its 0/−1 levels 0.13 eV too high (12%). On SiC those of a C adatom over a second-layer C, which may not be the measured centre, were 2.01 eV too high (62%). Against 46 measured levels of main-group defects in bulk crystals, placed in the middle of such stacks' channels, HSE06 gave a value for 43, and was 0.13 eV off on average (7% of the gap). That missed our marks, but beat predicting no change between like cases. Against 24 measured levels of transition metals placed likewise, HSE06 was 0.18 eV off on average (13% of the gap). That passed our check. Against 9 measured levels in insulators, which are less surely assigned, HSE06 gave a value for 7, and was 0.54 eV off on average (8% of the insulator's calculated gap), mostly too low. That missed our marks, but beat predicting no change between like cases. Against 36 measured valence offsets at insulators, HSE06 was 0.73 eV off on average (36% of their size), mostly too low. That missed our marks, but beat predicting no change between like cases. HSE06's isotropic hyperfine couplings were a median of 22% from 9 measured ones. That missed our marks, but beat predicting no change between like cases. This stack's HSE06 barrier for holes from amorphous HfO₂ into amorphous SiO₂, as a mean over its interfaces, is 0.54 eV (53%) under the median of 2 laboratories' measurements. A 4×4 k-mesh moved r²SCAN's formation energies of seven defects by up to 0.03 eV (about 1%) in a stack on Si that is 12 Å wide, and a Si vacancy's by 0.18 eV (about 5%) in one of 11 Å. The search for forms had one round unless the method says two, and it can miss a lower one, above all in a glass. After one round, a harder search put some charge over 0.1 eV lower in r²SCAN in 18 of 70 random defects, by 0.55 eV on average (19% of those formation energies) and up to 1.3. After two, a third round did so in 8 of 50 others, by 0.47 eV on average (23% of those formation energies) and up to 1.0. A state with fewer than two unpaired electrons had our DFT code's light search for lower electronic states, and its standard one lowered none of 180 such states. In 139 defects, VASP's r²SCAN levels on the same structures differed by 0.02 eV on average (0.8% of the first layer's HSE06 gap).", "notes": ["In r²SCAN charge +1 lies 0.21 eV lower, by its relaxation alone, once the defect has moved to a site nearby, which isn't counted here.", "In r²SCAN charge 0 lies 2.38 eV lower, by its relaxation alone, once the defect has moved to a site nearby, which isn't counted here.", "A cell of twice the area moves HSE06's energy of charge +1 by +0.22 eV, −1 by +0.22 eV and −2 by +0.27 eV, so the values aren't converged to better than that.", "At a level outside the gap of Si₀.₇₅Ge₀.₂₅, one of the two charges would in time give its carrier to those bands. It stays at the defect here, since this thin cell's gap is wider or its own atoms hold it."], "conventions": "Edges, levels and orbitals count from each functional's own valence edge of Si₀.₇₅Ge₀.₂₅, where that layer comes nearest to the defect. A formation energy has the Fermi level there, and exchanges atoms with Si. A solid element has its r²SCAN structure, a dense k-mesh, and no spin unless it's Cr, Mn, Fe, Co or Ni. Atoms keep their numbers in the clean stack. The near atoms' places count from the defect's centre, with z across the layers. Each is at its periodic image nearest that, so a bond may cross the cell's edge. An IAO charge is an atom's charge in our DFT code's intrinsic atomic orbitals. A distortion includes any shift of whole layers against each other, which so small a cell can exaggerate.", "the_site_in_the_clean_stack_in_HSE06": {"atoms": [{"atom": "Si18", "bonds_angstrom": ["Si 2.357", "Si 2.370", "Ge 2.390", "Ge 2.414"], "bond_angles_degrees": [106.5, 107.7, 109.0, 110.3, 110.7, 112.3], "iao_charge": 0.05}], "distances_between_its_neighbours_angstrom": [3.8, 3.88, 3.88, 3.88, 3.94, 3.96]}, "band_edges_eV": {"HSE06": {"Si₀.₇₅Ge₀.₂₅": {"valence": 0.0, "conduction": 0.91}, "amorphous HfO₂": {"valence": -3.49, "conduction": 2.06}, "amorphous SiO₂": {"valence": -4.06, "conduction": 3.41}}, "HISS": {"Si₀.₇₅Ge₀.₂₅": {"valence": 0.0, "conduction": 1.17}, "amorphous HfO₂": {"valence": -3.93, "conduction": 2.43}, "amorphous SiO₂": {"valence": -4.6, "conduction": 3.94}}, "TASK": {"Si₀.₇₅Ge₀.₂₅": {"valence": 0.0, "conduction": 0.84}, "amorphous HfO₂": {"valence": -3.24, "conduction": 2.08}, "amorphous SiO₂": {"valence": -3.85, "conduction": 4.65}}, "r²SCAN": {"Si₀.₇₅Ge₀.₂₅": {"valence": 0.0, "conduction": 0.57}, "amorphous HfO₂": {"valence": -2.98, "conduction": 1.46}, "amorphous SiO₂": {"valence": -3.45, "conduction": 2.91}}, "G₀W₀ from HSE06, in the bulk crystal, on HSE06's scale, with no like correction to the defect's levels": {"known_error": "G₀W₀'s edges aren't shown to be better than the hybrids'. It has no vertex terms or vibrations, its gap of Si is 1.41 eV, or 26% over the 1.12 measured at room temperature, and a start from r²SCAN made seven crystals' gaps 6 to 15% narrower.", "Si₀.₇₅Ge₀.₂₅": {"valence": -0.55, "conduction": 0.63}}}, "lowest held charges as the Fermi level rises through the gap of Si₀.₇₅Ge₀.₂₅": {"HSE06": ["0", "−1", "−2"], "HISS": ["+1", "0", "−1", "−2"], "TASK": ["0", "−1", "−2"], "r²SCAN": ["0", "−1", "−2"]}, "charge_transition_levels": [{"charges": "+1/0", "eV": {"HSE06": -0.03, "HISS": 0.23, "TASK": -0.24, "r²SCAN": -0.1}, "against Si₀.₇₅Ge₀.₂₅": {"under the valence edge": ["HSE06", "TASK", "r²SCAN"], "in the gap": ["HISS"]}, "in_HSE06": {"both_charges_can_be_the_lowest": true, "mass_weighted_distortion_angstrom_root_u": 7.5, "from the edges of Si₀.₇₅Ge₀.₂₅, eV": {"over_valence": -0.03, "under_conduction": 0.95}, "from the edges of amorphous HfO₂, eV": {"over_valence": 3.46, "under_conduction": 2.1}, "from the edges of amorphous SiO₂, eV": {"over_valence": 4.03, "under_conduction": 3.45}, "at the fixed atoms of charge +1": {"relaxation_energy_eV": 0.23}}}, {"charges": "0/−1", "eV": {"HSE06": 0.35, "HISS": 0.52, "TASK": 0.14, "r²SCAN": 0.04}, "against Si₀.₇₅Ge₀.₂₅": {"in the gap": ["HSE06", "HISS", "TASK", "r²SCAN"]}, "in_HSE06": {"both_charges_can_be_the_lowest": true, "mass_weighted_distortion_angstrom_root_u": 11.3, "from the edges of Si₀.₇₅Ge₀.₂₅, eV": {"over_valence": 0.35, "under_conduction": 0.57}, "from the edges of amorphous HfO₂, eV": {"over_valence": 3.84, "under_conduction": 1.71}, "from the edges of amorphous SiO₂, eV": {"over_valence": 4.41, "under_conduction": 3.06}, "at the fixed atoms of charge 0": {"relaxation_energy_eV": 0.47}, "at the fixed atoms of charge −1": {"relaxation_energy_eV": 0.29}, "eV in a cell of twice the area": 0.5}}, {"charges": "−1/−2", "eV": {"HSE06": 0.67, "HISS": 1.04, "TASK": 0.52, "r²SCAN": 0.47}, "against Si₀.₇₅Ge₀.₂₅": {"in the gap": ["HSE06", "HISS", "TASK", "r²SCAN"]}, "in_HSE06": {"both_charges_can_be_the_lowest": true, "mass_weighted_distortion_angstrom_root_u": 6.1, "that without the shift of the whole Si₀.₇₅Ge₀.₂₅ against the rest": 5.2, "from the edges of Si₀.₇₅Ge₀.₂₅, eV": {"over_valence": 0.67, "under_conduction": 0.25}, "from the edges of amorphous HfO₂, eV": {"over_valence": 4.16, "under_conduction": 1.4}, "from the edges of amorphous SiO₂, eV": {"over_valence": 4.73, "under_conduction": 2.74}, "at the fixed atoms of charge −2": {"relaxation_energy_eV": 0.35}, "eV in a cell of twice the area": 0.72}}], "U = E(q+1) + E(q−1) − 2E(q), in eV, by q": {"0": {"HSE06": 0.38, "HISS": 0.29, "TASK": 0.38, "r²SCAN": 0.15}, "−1": {"HSE06": 0.32, "HISS": 0.52, "TASK": 0.39, "r²SCAN": 0.43}}, "charge_states": [{"charge": "+1", "formation_energy_eV": {"HSE06": 3.66, "HISS": 3.99, "r²SCAN": 3.63}, "in_HSE06": {"net_spin_moment_mu_B": 1, "atoms": [{"atom": "Si29", "bonds_angstrom": {"Si37": 2.325, "Si36": 2.347, "Ge23": 2.373}, "bond_angles_degrees": [109.2, 111.1, 115.2], "iao_charge": 0.09, "iao_charge_in_the_clean_stack": 0.02}, {"atom": "Si13", "bonds_angstrom": {"Si5": 2.327, "Si21": 2.337, "Si2": 2.389}, "bond_angles_degrees": [99.0, 117.9, 119.7], "iao_charge": -0.16, "iao_charge_in_the_clean_stack": -0.14}, {"atom": "Ge26", "bonds_angstrom": {"Si33": 2.429, "Si34": 2.498, "Ge17": 2.517}, "bond_angles_degrees": [98.2, 99.1, 111.4], "iao_charge": -0.02, "iao_charge_in_the_clean_stack": -0.07}, {"atom": "Ge10", "bonds_angstrom": {"Si19": 2.421, "Si4": 2.452, "Si1": 2.535}, "bond_angles_degrees": [94.6, 103.7, 112.3], "iao_charge": -0.18, "iao_charge_in_the_clean_stack": -0.21}], "distances_across_the_defect_angstrom": {"Ge26–Ge10": 2.93, "Si29–Ge10": 3.66, "Si29–Ge26": 3.74, "Si13–Ge10": 3.78, "Si13–Ge26": 3.82, "Si29–Si13": 4.11}, "largest_move_of_a_host_atom_angstrom": {"within 5 Å": 0.59, "beyond": 0.36}, "hirshfeld_spins": {"Si13": 0.51}, "hyperfine_couplings_MHz": [{"atom": "Si13", "isotope": "Si-29", "isotropic": -243.3, "principal_values": [-370.8, -180.9, -178.1]}, {"atom": "Si6", "isotope": "Si-29", "isotropic": -42.3, "principal_values": [-51.6, -38.2, -37.1]}, {"atom": "Ge10", "isotope": "Ge-73", "isotropic": -26.0, "principal_values": [-29.6, -24.7, -23.7]}, {"atom": "Si2", "isotope": "Si-29", "isotropic": -14.3, "principal_values": [-22.5, -11.7, -8.7]}], "localised_orbitals": [{"eV": -0.75, "spin": "up", "filling": 1.0, "share_on_the_near_atoms": 0.52, "largest_shares": {"Si13": 0.24, "Ge10": 0.06, "Si6": 0.04, "Ge16": 0.04}}, {"eV": 0.2, "spin": "down", "filling": 0.0, "share_on_the_near_atoms": 0.62, "largest_shares": {"Si29": 0.22, "Ge10": 0.1, "Si1": 0.06, "Si13": 0.05}}, {"eV": 0.27, "spin": "up", "filling": 0.0, "share_on_the_near_atoms": 0.62, "largest_shares": {"Si29": 0.27, "Ge10": 0.09, "Si1": 0.05}}, {"eV": 0.62, "spin": "down", "filling": 0.0, "share_on_the_near_atoms": 0.67, "largest_shares": {"Si13": 0.33, "Si29": 0.06, "Si2": 0.05}}], "included_correction_for_periodic_images_eV": -0.1, "near_atoms_angstrom": {"Ge10": [-1.4, -1.02, -0.89], "Ge26": [-1.42, 1.07, 1.16], "Si13": [1.41, 1.47, -1.38], "Si29": [1.33, -1.45, 1.52], "Si4": [-0.2, -2.6, -2.32], "O109": [-1.49, 1.49, -2.8], "Si34": [-0.08, 2.53, 2.69], "Si1": [-2.68, 0.43, -2.53], "Si2": [-0.25, 2.55, -2.72], "Si21": [2.61, 2.7, 0.19], "Ge23": [2.71, -2.64, 0.01], "Si37": [2.64, -0.03, 2.81], "Si19": [-2.81, -2.71, 0.13], "Si33": [-2.75, -0.07, 2.85], "Ge17": [-2.75, 2.85, -0.02], "Si36": [-0.07, -2.77, 2.86], "H114": [0.37, -1.9, -3.5], "Si5": [3.19, 0.44, -2.48]}}, "change of HSE06's formation energy in a cell of twice the area, eV": 0.22, "higher_forms_without_the_electronic_search": {"HSE06": [{"eV_higher": 0.12, "net_spin_moment_mu_B": 1}], "r²SCAN": [{"eV_higher": 0.12, "net_spin_moment_mu_B": 1}, {"eV_higher": 0.26, "net_spin_moment_mu_B": 1, "new_bonds_angstrom": {"Si13–H114": 1.5}, "broken_bonds_angstrom": {"Si4–H114": 3.59}}]}}, {"charge": "0", "formation_energy_eV": {"HSE06": 3.63, "HISS": 4.22, "r²SCAN": 3.53}, "in_HSE06": {"net_spin_moment_mu_B": 0, "atoms": [{"atom": "Si29", "bonds_angstrom": {"Si37": 2.346, "Ge23": 2.393, "Si36": 2.52}, "bond_angles_degrees": [98.5, 101.2, 106.5], "iao_charge": 0.04, "iao_charge_in_the_clean_stack": 0.02}, {"atom": "Si13", "bonds_angstrom": {"Si21": 2.357, "Si5": 2.38, "Si2": 2.556}, "bond_angles_degrees": [94.9, 103.2, 107.4], "iao_charge": -0.19, "iao_charge_in_the_clean_stack": -0.14}, {"atom": "Ge26", "bonds_angstrom": {"Si33": 2.411, "Ge17": 2.477, "Si34": 2.54}, "bond_angles_degrees": [97.0, 97.5, 113.3], "iao_charge": 0.0, "iao_charge_in_the_clean_stack": -0.07}, {"atom": "Ge10", "bonds_angstrom": {"Si19": 2.38, "Si4": 2.447, "Si1": 2.454}, "bond_angles_degrees": [94.8, 104.5, 114.8], "iao_charge": -0.22, "iao_charge_in_the_clean_stack": -0.21}], "distances_across_the_defect_angstrom": {"Si29–Si13": 2.92, "Ge26–Ge10": 2.92, "Si13–Ge26": 3.52, "Si29–Ge26": 3.54, "Si29–Ge10": 3.57, "Si13–Ge10": 3.6}, "largest_move_of_a_host_atom_angstrom": {"within 5 Å": 0.59, "beyond": 0.3}, "localised_orbitals": [{"eV": 0.8, "spin": "both", "filling": 0.0, "share_on_the_near_atoms": 0.66, "largest_shares": {"Si13": 0.11, "Si29": 0.11, "Ge10": 0.09, "Ge26": 0.09}}, {"eV": 0.97, "spin": "both", "filling": 0.0, "share_on_the_near_atoms": 0.62, "largest_shares": {"Ge26": 0.13, "Si29": 0.1, "Ge10": 0.07, "Si13": 0.06}}], "included_correction_for_periodic_images_eV": 0.0, "near_atoms_angstrom": {"Si13": [1.33, 1.03, -0.94], "Si29": [1.34, -1.03, 1.13], "Ge10": [-1.6, -1.06, -0.9], "Ge26": [-1.53, 1.05, 1.11], "Si2": [-0.25, 2.27, -2.53], "O109": [-1.58, 1.38, -2.74], "Si4": [-0.3, -2.6, -2.29], "Si34": [-0.14, 2.53, 2.65], "Si36": [0.0, -2.54, 2.63], "Si21": [2.57, 2.65, 0.23], "Si1": [-2.81, 0.34, -2.5], "Ge23": [2.75, -2.6, 0.02], "Si37": [2.66, 0.01, 2.77], "Si5": [3.12, 0.37, -2.36], "H114": [0.25, -1.89, -3.48], "Ge17": [-2.78, 2.86, -0.03], "Si33": [-2.8, -0.05, 2.84], "Si19": [-2.9, -2.78, 0.12]}}, "change of HSE06's formation energy in a cell of twice the area, eV": 0.07, "higher_forms_without_the_electronic_search": {"HSE06": [{"eV_higher": 0.05, "net_spin_moment_mu_B": 0}], "r²SCAN": [{"eV_higher": 0.56, "net_spin_moment_mu_B": 0, "new_bonds_angstrom": {"Si1–Si13": 2.31, "Si1–Ge26": 2.39, "Ge9–O111": 1.96, "Ge10–Si29": 2.55}, "broken_bonds_angstrom": {"Si1–Ge9": 3.9, "Si1–O111": 4.43}}]}}, {"charge": "−1", "formation_energy_eV": {"HSE06": 3.98, "HISS": 4.75, "r²SCAN": 3.57}, "in_HSE06": {"net_spin_moment_mu_B": 1, "atoms": [{"atom": "Si29", "bonds_angstrom": {"Si37": 2.353, "Si36": 2.386, "Ge23": 2.522}, "bond_angles_degrees": [99.4, 100.8, 105.6], "iao_charge": 0.04, "iao_charge_in_the_clean_stack": 0.02}, {"atom": "Si13", "bonds_angstrom": {"Si5": 2.342, "Si2": 2.394, "Si21": 2.401}, "bond_angles_degrees": [93.5, 114.2, 115.3], "iao_charge": -0.19, "iao_charge_in_the_clean_stack": -0.14}, {"atom": "Ge26", "bonds_angstrom": {"Si34": 2.402, "Si33": 2.422, "Ge17": 2.616}, "bond_angles_degrees": [97.2, 100.4, 103.7], "iao_charge": -0.04, "iao_charge_in_the_clean_stack": -0.07}, {"atom": "Ge10", "bonds_angstrom": {"Si4": 2.37, "Si1": 2.421, "Si19": 2.477}, "bond_angles_degrees": [94.4, 106.9, 111.1], "iao_charge": -0.37, "iao_charge_in_the_clean_stack": -0.21}], "distances_across_the_defect_angstrom": {"Si29–Ge26": 2.91, "Si13–Ge10": 3.42, "Ge26–Ge10": 3.5, "Si29–Ge10": 3.57, "Si29–Si13": 3.61, "Si13–Ge26": 3.62}, "largest_move_of_a_host_atom_angstrom": {"within 5 Å": 0.47, "beyond": 0.1}, "hirshfeld_spins": {"Si13": 0.36, "Ge10": 0.12}, "hyperfine_couplings_MHz": [{"atom": "Si13", "isotope": "Si-29", "isotropic": -377.7, "principal_values": [-464.1, -335.9, -333.0]}, {"atom": "Ge10", "isotope": "Ge-73", "isotropic": -123.6, "principal_values": [-132.9, -119.9, -118.0]}, {"atom": "Si19", "isotope": "Si-29", "isotropic": -66.9, "principal_values": [-76.4, -63.6, -60.9]}, {"atom": "Si21", "isotope": "Si-29", "isotropic": -43.5, "principal_values": [-49.3, -42.4, -38.7]}], "localised_orbitals": [{"eV": -0.31, "spin": "up", "filling": 1.0, "share_on_the_near_atoms": 0.42, "largest_shares": {"Si13": 0.09, "Si29": 0.05, "Ge10": 0.04, "Ge26": 0.03}}, {"eV": -0.2, "spin": "up", "filling": 1.0, "share_on_the_near_atoms": 0.43, "largest_shares": {"Si13": 0.07, "Ge26": 0.07, "Ge10": 0.06, "Si34": 0.03}}, {"eV": 0.0, "spin": "down", "filling": 1.0, "share_on_the_near_atoms": 0.68, "largest_shares": {"Ge10": 0.22, "Ge26": 0.08, "Si13": 0.07, "Si1": 0.06}}, {"eV": 0.06, "spin": "up", "filling": 1.0, "share_on_the_near_atoms": 0.71, "largest_shares": {"Ge10": 0.25, "Si13": 0.15, "Si1": 0.06, "Si19": 0.06}}, {"eV": 0.92, "spin": "down", "filling": 0.0, "share_on_the_near_atoms": 0.7, "largest_shares": {"Si13": 0.28, "Ge10": 0.1, "Si19": 0.05, "Si21": 0.05}}, {"eV": 1.22, "spin": "up", "filling": 0.0, "share_on_the_near_atoms": 0.58, "largest_shares": {"Si29": 0.16, "Ge26": 0.14, "Ge17": 0.08, "Ge23": 0.05}}, {"eV": 1.25, "spin": "down", "filling": 0.0, "share_on_the_near_atoms": 0.58, "largest_shares": {"Si29": 0.15, "Ge26": 0.13, "Ge17": 0.07, "Ge23": 0.05}}], "included_correction_for_periodic_images_eV": -0.07, "near_atoms_angstrom": {"Ge26": [-1.04, 1.02, 1.44], "Si29": [1.02, -1.04, 1.46], "Ge10": [-1.22, -1.12, -1.32], "Si13": [1.27, 1.23, -1.34], "Ge23": [2.53, -2.49, 0.06], "Si21": [2.53, 2.62, 0.17], "O109": [-1.58, 1.48, -2.94], "Si2": [-0.28, 2.43, -2.71], "Ge17": [-2.58, 2.63, 0.08], "Si1": [-2.67, 0.3, -2.63], "Si19": [-2.68, -2.65, -0.03], "Si37": [2.63, -0.01, 2.83], "Si4": [-0.28, -2.85, -2.65], "Si36": [-0.04, -2.68, 2.83], "Si34": [-0.04, 2.68, 2.85], "Si33": [-2.68, -0.04, 2.88], "Si5": [3.18, 0.44, -2.44], "H114": [0.41, -2.38, -3.88]}}, "change of HSE06's formation energy in a cell of twice the area, eV": 0.22, "higher_forms_without_the_electronic_search": {"HSE06": [{"eV_higher": 0.16, "net_spin_moment_mu_B": 1}]}}, {"charge": "−2", "formation_energy_eV": {"HSE06": 4.64, "HISS": 5.79, "r²SCAN": 4.04}, "in_HSE06": {"net_spin_moment_mu_B": 0, "atoms": [{"atom": "Si29", "bonds_angstrom": {"Si37": 2.422, "Si36": 2.568, "Ge23": 2.569}, "bond_angles_degrees": [91.0, 92.0, 93.8], "iao_charge": 0.11, "iao_charge_in_the_clean_stack": 0.02}, {"atom": "Si13", "bonds_angstrom": {"Si5": 2.361, "Si21": 2.376, "Si2": 2.469}, "bond_angles_degrees": [92.9, 106.3, 107.9], "iao_charge": -0.25, "iao_charge_in_the_clean_stack": -0.14}, {"atom": "Ge26", "bonds_angstrom": {"Si33": 2.402, "Si34": 2.402, "Ge17": 2.574}, "bond_angles_degrees": [96.7, 101.5, 104.6], "iao_charge": -0.08, "iao_charge_in_the_clean_stack": -0.07}, {"atom": "Ge10", "bonds_angstrom": {"Si4": 2.366, "Si19": 2.408, "Si1": 2.418}, "bond_angles_degrees": [96.3, 108.1, 108.2], "iao_charge": -0.42, "iao_charge_in_the_clean_stack": -0.21}], "distances_across_the_defect_angstrom": {"Si29–Ge26": 2.74, "Si29–Si13": 2.8, "Si29–Ge10": 3.21, "Si13–Ge10": 3.48, "Ge26–Ge10": 3.5, "Si13–Ge26": 3.51}, "largest_move_of_a_host_atom_angstrom": {"within 5 Å": 0.83, "beyond": 0.18}, "localised_orbitals": [{"eV": 0.25, "spin": "both", "filling": 1.0, "share_on_the_near_atoms": 0.7, "largest_shares": {"Ge10": 0.29, "Si1": 0.07, "Ge26": 0.05, "Si4": 0.04}}, {"eV": 0.36, "spin": "both", "filling": 1.0, "share_on_the_near_atoms": 0.62, "largest_shares": {"Si13": 0.18, "Si36": 0.08, "Ge26": 0.07, "Si29": 0.05}}], "included_correction_for_periodic_images_eV": -0.27, "near_atoms_angstrom": {"Si29": [0.92, -0.74, 1.05], "Si13": [1.32, 1.05, -1.07], "Ge26": [-1.12, 1.04, 1.45], "Ge10": [-1.31, -1.23, -1.2], "Si2": [-0.2, 2.27, -2.58], "Ge23": [2.53, -2.46, 0.02], "O109": [-1.53, 1.36, -2.88], "Si36": [-0.01, -2.51, 2.66], "Si21": [2.55, 2.65, 0.17], "Si37": [2.53, 0.02, 2.69], "Si1": [-2.68, 0.23, -2.56], "Ge17": [-2.6, 2.65, 0.09], "Si19": [-2.77, -2.73, -0.01], "Si4": [-0.35, -2.87, -2.61], "Si34": [-0.09, 2.71, 2.84], "Si33": [-2.74, -0.01, 2.88], "Si5": [3.2, 0.44, -2.38], "H114": [0.3, -2.33, -3.84]}}, "change of HSE06's formation energy in a cell of twice the area, eV": 0.27}], "HSE06's levels beyond that range, without the electronic search, eV": {"+2/+1": -0.53}, "charges_tried_and_not_held": {"HSE06": {"−3": "the charge or a change of bonds went elsewhere in the stack"}, "r²SCAN": {"+4": "a hole lay in the stack's own filled states, wholly or in part", "+3": "a hole lay in the stack's own filled states, wholly or in part", "+2": "a hole lay in the stack's own filled states, wholly or in part", "−3": "the charge or a change of bonds went elsewhere in the stack", "−4": "the charge or a change of bonds went elsewhere in the stack"}}, "agreement_of_the_functionals": {"formation_energies_of_one_sign": "4 of 4"}, "run_times": ["r²SCAN relaxation in our DFT code, 39 runs (288 to 289 atoms): 197 to 1,962 s each on 16 vCPUs (AMD EPYC, AMD EPYC 9755, Intel Xeon, Intel Xeon 6975P-C).", "search of the defect's forms with the learned potential PET-MAD, 2 runs (288 atoms): 459 to 496 s each on 16 vCPUs (AMD EPYC).", "r²SCAN single point with a search for lower states in our DFT code, 5 runs (288 to 289 atoms): 242 to 663 s each on 32 vCPUs (AMD EPYC).", "r²SCAN rough single points on the proposed forms in our DFT code, 8 runs (288 atoms): 67 to 345 s each on 16 vCPUs (AMD EPYC, Intel Xeon).", "r²SCAN relaxation in our DFT code, 32 runs (288 atoms): 267 to 3,408 s each on 32 vCPUs (AMD EPYC, Intel Xeon).", "relaxations with a learned potential, and not DFT, 8 runs (288 atoms): 6 to 9 s each on one shared H100.", "r²SCAN relaxation in our DFT code, 2 runs (288 to 289 atoms): 16 to 20 s each on one H100.", "HSE06 relaxation in our DFT code (289 atoms): 642 s on 32 vCPUs (AMD EPYC).", "HSE06 single point with a search for lower states in our DFT code (289 atoms): 87 s on one H200.", "HSE06 relaxation in our DFT code, 15 runs (288 to 578 atoms): 29 to 185 s each on one H100.", "HSE06 single point with a search for lower states in our DFT code, 9 runs (288 atoms): 70 to 306 s each on one H100.", "HISS single point with a search for lower states in our DFT code, 5 runs (288 to 289 atoms): 90 to 105 s each on one H100.", "TASK single point with a search for lower states in our DFT code, 4 runs (288 atoms): 21 to 35 s each on one H100.", "TASK single point with a search for lower states in our DFT code (289 atoms): 222 s on 32 vCPUs (AMD EPYC)."]}